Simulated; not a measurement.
{"series": "infrared bands: on α-cristobalite SiO₂(101) with 4.9 single silanols per nm²: first BCl₃ binds at O–H and loses Cl as HCl; then H₂O replaces the grafted group's Cl with OH, releasing HCl (twice); and in this step HfL₄ binds at the grafted group's O–H and loses L as HL", "what_changes": "the ligand L", "about": "These values are gathered from the members' own records, and the series may have further members that aren't given here. A pair of members is compared in the methods that have both. The methods disagree on it if two put it in opposite orders, each by more than any stated margin, and it's otherwise too close to tell if one is within that margin. Signs are counted likewise. A percentage is null where the mean size is within the margin. Agreement between methods doesn't show that they're right.", "quantities": [{"quantity": "the harmonic wavenumber of the mean O–H stretch of weakly hydrogen-bonded OH on A and M, after the step, in cm⁻¹", "methods_and_checks": ["Plane-wave PAW DFT on slabs in VASP 6.6.1, with each method's force constants at its own minimum, for the atoms around the named group alone. In the quantity's name, M stands for an added group's central atom, A for one of the face's own atoms other than C, N, O or a chalcogen, and Hal for a halogen. A mean is over r²SCAN+rVV10's modes of that motion, by our code's assignment, whatever their phase or intensity, so neither it nor a highest mode need be where a member's band peaks. The other methods' modes are matched to those. Anharmonicity, which these values lack, lowers a stretch of H by about 4%, or more if it's hydrogen-bonded. Against 27 measured bands of groups on oxides and nitrides, mostly as powders or films, r²SCAN+rVV10's wavenumbers (with anharmonicity for stretches of H, and otherwise harmonic) are a median 1.5% off, or 27 cm⁻¹, with 11 too high. 25 are within 6%, and the worst is 9% off. Of 24 differences of 20 cm⁻¹ or more between like bands, 19 have the right sign, and their median error is 60%. 2 more measured bands couldn't be matched with a calculated one. 1 hadn't finished, and couldn't turn the verdict. That missed our marks, which were a median of 2.5%, nine in ten within 6%, four signs in five, and differences to 50%."], "members": [{"member": "Cl", "note": "Here it's the mean O–H stretch of weakly hydrogen-bonded OH on Hf and Si.", "r²SCAN+rVV10": 3598.0, "rev-vdW-DF2": 3458.0, "PBEsol": 3392.0}, {"member": "NMe₂", "note": "Here it's the mean O–H stretch of weakly hydrogen-bonded OH on Hf and Si.", "r²SCAN+rVV10": 3588.0, "rev-vdW-DF2": 3472.0}], "agreement": {"margin": 10.0, "all methods": {"on_each_member's_sign": {"agree": 2, "disagree": 0}, "on_each_pair's_order": {"agree": 0, "disagree": 0, "too_close_to_tell": 1}}, "rev-vdW-DF2 against r²SCAN+rVV10": {"on_each_member's_sign": {"agree": 2, "disagree": 0}, "on_each_pair's_order": {"agree": 0, "disagree": 0, "too_close_to_tell": 1}, "mean_difference": -128.0, "mean_absolute_difference_as_percent_of_the_mean_size": 3.6, "mean_absolute_difference_in_changes_between_members_as_percent_of_their_mean_size": null}}}, {"quantity": "the harmonic wavenumber of the highest heavy-atom stretch of OH on A and M, after the step, in cm⁻¹", "methods_and_checks": ["Plane-wave PAW DFT on slabs in VASP 6.6.1, with each method's force constants at its own minimum, for the atoms around the named group alone. In the quantity's name, M stands for an added group's central atom, A for one of the face's own atoms other than C, N, O or a chalcogen, and Hal for a halogen. A mean is over r²SCAN+rVV10's modes of that motion, by our code's assignment, whatever their phase or intensity, so neither it nor a highest mode need be where a member's band peaks. The other methods' modes are matched to those. Anharmonicity, which these values lack, lowers a stretch of H by about 4%, or more if it's hydrogen-bonded. Against 27 measured bands of groups on oxides and nitrides, mostly as powders or films, r²SCAN+rVV10's wavenumbers (with anharmonicity for stretches of H, and otherwise harmonic) are a median 1.5% off, or 27 cm⁻¹, with 11 too high. 25 are within 6%, and the worst is 9% off. Of 24 differences of 20 cm⁻¹ or more between like bands, 19 have the right sign, and their median error is 60%. 2 more measured bands couldn't be matched with a calculated one. 1 hadn't finished, and couldn't turn the verdict. That missed our marks, which were a median of 2.5%, nine in ten within 6%, four signs in five, and differences to 50%."], "members": [{"member": "Cl", "note": "Here it's the highest heavy-atom stretch of OH on Hf and Si.", "r²SCAN+rVV10": 879.0, "rev-vdW-DF2": 861.0, "PBEsol": 865.0}, {"member": "NMe₂", "note": "Here it's the highest heavy-atom stretch of OH on Hf and Si.", "r²SCAN+rVV10": 867.0, "rev-vdW-DF2": 836.0}], "agreement": {"margin": 10.0, "all methods": {"on_each_member's_sign": {"agree": 2, "disagree": 0}, "on_each_pair's_order": {"agree": 1, "disagree": 0}}, "rev-vdW-DF2 against r²SCAN+rVV10": {"on_each_member's_sign": {"agree": 2, "disagree": 0}, "on_each_pair's_order": {"agree": 1, "disagree": 0}, "mean_difference": -24.5, "mean_absolute_difference_as_percent_of_the_mean_size": 2.8, "mean_absolute_difference_in_changes_between_members_as_percent_of_their_mean_size": 108.3}}}]}